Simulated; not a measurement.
{"material": "amorphous Al₆₄Si₂₉La₇ oxynitride with 22% N", "family": "silicate glasses and oxynitrides", "design": {"base": "Al", "second": "Si", "second_percent": 29, "third": "La", "third_percent": 7, "fourth": null, "fourth_percent": 0, "nitrogen": 22}, "nominal_atomic_percent": {"Al": 25.79, "La": 2.82, "N": 13.14, "O": 46.57, "Si": 11.68}, "method": "The learned potential PET-MAD-S 1.6 cooled 6 melts of about 100 atoms (starting temperature 3900 to 4300 K) at 86 to 94 K/ps, with its pressure corrected to DFT's, to 45% of their starting temperature, and then to 300 K in a few ps. r²SCAN+rVV10 then relaxed each glass's atoms and volume at 0 K. Springs kept the hot anions from pairing. So fast a quench leaves more disorder than a real glass has, and the composition may really crystallise or unmix. VASP then calculated the cells in r²SCAN+rVV10 at one k-point, without spin. A cell counts as relaxed if no force is over 0.15 eV/Å. A learned potential proposes how the ions follow a strain or a field, and directions in which it slides are pinned. That can leave one cell's modulus a fifth too high. The moduli are Voigt's averages, an upper bound. Neighbours are counted within 1.32 times the cation's usual distance to its three nearest anions, and their means are over the cations. The mean bond length averages each kind of bond's median. The formation energy is from the elements' crystals and molecules, whose runs had their own cutoff and k-meshes, with no correction. ε∞ and the Born charges are plain r²SCAN's. The spectrum is VASP's r²SCAN+U, with a U of 3 eV on La's 4f shell, in Dudarev's form. It is of independent electrons on a 2×2×2 mesh, with the empty bands raised by HSE06's shift from r²SCAN+U's levels. Tauc's line is fitted where α is 30,000 to 200,000 per cm, and no gap is given where it ends well below the cells' lowest transitions. The index is at 633 nm, from ε∞ in a finite field, with that spectrum's dispersion.", "check_against_measurements": {"summary": "Against measurements on dense films and bulk glasses of oxides and oxynitrides, this method's mean error, and its root-mean-square error in a change, were: density 1% low and 5% (45 cases); Young's modulus 18% low and 21% (29 cases); index 1% high and 3% (34 cases); dielectric constant κ 3% low and 37% (76 cases); Tauc gap 13% low and 23% (31 cases, and 1 with no value). Over amorphous materials of all sorts, they were 1% high and 2% for 50 bond lengths, and 1% high and 13% for 53 coordination numbers. No formation energy or thermal conductivity was compared. Those cases had no U on La, so the Tauc gap and the index with it haven't been compared with measurements.", "properties": {"density": {"bar": "met", "least_change_taken_as_resolved": "12%"}, "Young's modulus": {"bar": "missed, with an error in a change of 21% (23% among films), against a bar of 11% and 64% for predicting no change", "least_change_taken_as_resolved": "26%"}, "refractive index": {"bar": "missed, with an error in a change of 4.1% among films, against a bar of 3.5% and 19% for predicting no change", "least_change_taken_as_resolved": "7%"}, "dielectric constant κ": {"bar": "missed, with an error in a change of 37% (45% among films), against a bar of 15% and 90% for predicting no change", "least_change_taken_as_resolved": "57%"}, "Tauc gap": {"bar": "missed, with an error in a change of 23%, against a bar of 9% and 39% for predicting no change", "least_change_taken_as_resolved": "26%"}, "mean bond length": {"bar": "missed, with an error in a change of 2.7% among films, against a bar of 2% and 22% for predicting no change", "least_change_taken_as_resolved": "4%"}, "mean coordination number": {"bar": "missed, with an error in a change of 13% (15% among films), against a bar of 10% and 69% for predicting no change", "least_change_taken_as_resolved": "17%"}}}, "density_g_per_cm3": {"mean": 3.312, "standard_error": 0.049, "cells": 6}, "youngs_modulus_gpa": {"mean": 147.432, "standard_error": 5.855, "cells": 6}, "refractive_index": {"mean": 1.778, "standard_error": 0.008, "cells": 4}, "static_dielectric_constant": {"mean": 9.353, "standard_error": 0.336, "cells": 4}, "tauc_gap_ev": {"mean": 5.27, "standard_error": 0.1, "cells": 4}, "mean_coordination": {"mean": 4.461, "standard_error": 0.029, "cells": 6}, "mean_bond_length_angstrom": {"mean": 1.871, "standard_error": 0.005, "cells": 6}, "formation_energy_ev_per_atom": {"mean": -2.72, "standard_error": 0.008, "cells": 6}, "reuss_lower_bound_on_youngs_modulus_gpa": 137.272, "neighbours": {"Al": {"N": {"number": 1.115, "median_distance_angstrom": 1.885}, "O": {"number": 3.218, "median_distance_angstrom": 1.806}}, "La": {"N": {"number": 1.176, "median_distance_angstrom": 2.62}, "O": {"number": 6.294, "median_distance_angstrom": 2.556}}, "N": {"Al": {"number": 2.203, "median_distance_angstrom": 1.885}, "La": {"number": 0.253, "median_distance_angstrom": 2.62}, "Si": {"number": 1.101, "median_distance_angstrom": 1.706}}, "O": {"Al": {"number": 1.786, "median_distance_angstrom": 1.806}, "La": {"number": 0.381, "median_distance_angstrom": 2.556}, "Si": {"number": 0.69, "median_distance_angstrom": 1.645}}, "Si": {"N": {"number": 1.243, "median_distance_angstrom": 1.706}, "O": {"number": 2.771, "median_distance_angstrom": 1.645}}}, "spectrum": {"note": "Near and below the gap it includes the defect states that so fast a quench leaves.", "photon_energy_ev": [4.3, 4.8, 5.3, 5.8, 6.3, 6.8, 7.3, 7.8, 8.3], "epsilon_2": [0.003, 0.01, 0.046, 0.117, 0.272, 0.575, 0.934, 1.374, 1.891]}, "notes_on_the_results": {"remarks": ["HSE06's highest filled and lowest empty levels at Γ, which may be a defect's, lie 4.41, 4.73, 4.27, 4.76 eV apart in the cells. It puts the six levels on each side of the gap 1.05 eV further apart, on average, than r²SCAN+U does.", "Tauc's line is fitted to the cells' mean r²SCAN+U spectrum of independent electrons, raised by that much, where α is 30,000 to 200,000 cm⁻¹. α first reaches 10,000 cm⁻¹ at 5.55 eV and 100,000 cm⁻¹ at 6.85 eV.", "The cells' own indices are 1.797, 1.763, 1.767, 1.784, and those cells' mean density is 3.373 g/cm³."]}, "run_times": ["melt and quench on the learned potential PET-MAD-S 1.6 (with VASP's single points, to correct its pressure), 6 runs (97 to 104 atoms): 11,519 to 12,639 s each on 4 vCPUs (AMD EPYC).", "r²SCAN+rVV10 relaxation in VASP, 6 runs (97 to 104 atoms): 310 to 1,273 s each on 16 vCPUs (AMD EPYC).", "r²SCAN response to a field in VASP, 4 runs (97 to 102 atoms): 1,048 to 1,841 s each on 16 vCPUs (AMD EPYC, Intel Xeon).", "r²SCAN+rVV10 force constants in VASP, 4 runs (97 to 102 atoms): 407 to 602 s each on 16 vCPUs (AMD EPYC, Intel Xeon).", "r²SCAN+rVV10 elastic constants in VASP, 6 runs (97 to 104 atoms): 646 to 1,109 s each on 16 vCPUs (AMD EPYC).", "HSE06 levels in VASP, 4 runs (97 to 102 atoms): 155 to 259 s each on 16 vCPUs (AMD EPYC).", "r²SCAN+U levels in VASP, 4 runs (97 to 102 atoms): 115 to 206 s each on 4 vCPUs (AMD EPYC, Intel Xeon).", "r²SCAN+U optical spectrum in VASP, 4 runs (97 to 102 atoms): 546 to 789 s each on 16 vCPUs (AMD EPYC, Intel Xeon)."]}